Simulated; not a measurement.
{"formula": "CuFe2(P2O7)2", "space_group": "P2_1/c", "property": "magnetic ordering temperature, exchange couplings and magnons", "method": {"name": "r²SCAN+U (U = 2.5 eV on Fe) fit to collinear orders' energies, with a classical Monte Carlo", "program": "The DFT code and UppASD 6.0.2", "known_error": "On oxides and fluorides with a U it was mostly too low, and came within a quarter of the measured ordering temperature for 7 of 9 in our first test but only 1 of 11 in a second, where it gave 0.1 to 2 times the measured one, and it was far too high for a ferromagnetic iodide."}, "notes": ["These values belong to the calculated collinear order, which may well not be the real one, and another order would have others.", "The couplings are from the energies of collinear orders, with the relaxed crystal held. 23 runs were made, in cells of up to 84 atoms. The k-meshes have 12 to 18 points.", "This fit gave KCuF₃ five times its measured temperature, so with spins on Cu its temperatures may be far too high.", "The model leaves out anisotropy, which can hold a collinear order against a small gain.", "The Curie–Weiss temperature is much rougher than an ordering temperature, and can have the wrong sign where couplings compete.", "A coupling's neighbours are the number of such pairs that an atom of its first site has, on average.", "With a U the couplings and magnons may still be too strong. Classical spins order too low, which can hide that in the temperature.", "The remaining notes are on the crystal's structure and ground state.", "r²SCAN+U can choose the wrong magnetic order, or give one to a crystal that really has none."], "caution": "Some of these results are doubtful; see the notes after them.", "structure": {"cell": {"a": 6.61, "b": 5.182, "c": 16.807, "beta": 111.15}, "sites": [["Cu", "2a", 0, 0, 0], ["Fe", "4e", 0.2168, 0.2455, 0.8801], ["P", "4e", 0.1143, 0.2485, 0.6678], ["P", "4e", 0.4507, 0.2237, 0.5949], ["O", "4e", 0.018, 0.5274, 0.8827], ["O", "4e", 0.0382, 0.5061, 0.6185], ["O", "4e", 0.1267, 0.223, 0.2579], ["O", "4e", 0.2588, 0.1989, 0.013], ["O", "4e", 0.3576, 0.2183, 0.6707], ["O", "4e", 0.3698, 0.5815, 0.3808], ["O", "4e", 0.4787, 0.0495, 0.4128]], "relaxed_in": "r²SCAN+U (U = 2.5 eV on Fe)", "starting_structure": "a measured one from the Crystallography Open Database"}, "values": {"curie_temperature_K": null, "mean_field_temperature_K": null, "curie_weiss_temperature_K": -26, "model_keeps_the_order": false, "magnon_bandwidth_meV": null, "mean_spins_with_what_they_induce_μB": {"Cu": 1.0, "Fe": 5.0}, "chief_couplings": [{"pair": "Cu–Fe", "distance_Å": 3.13, "neighbours": 2, "spins": "opposed", "J_meV": -1.15}, {"pair": "Cu–Fe", "distance_Å": 4.99, "neighbours": 2, "spins": "opposed", "J_meV": -0.09}, {"pair": "Cu–Fe", "distance_Å": 6.16, "neighbours": 2, "spins": "opposed", "J_meV": -3.01}, {"pair": "Cu–Fe", "distance_Å": 6.21, "neighbours": 2, "spins": "opposed", "J_meV": -2.77}, {"pair": "Fe–Fe", "distance_Å": 5.0, "neighbours": 2, "spins": "parallel", "J_meV": -0.52}, {"pair": "Fe–Fe", "distance_Å": 5.08, "neighbours": 1, "spins": "parallel", "J_meV": -0.31}, {"pair": "Fe–Fe", "distance_Å": 5.13, "neighbours": 1, "spins": "parallel", "J_meV": -0.13}, {"pair": "Fe–Fe", "distance_Å": 5.18, "neighbours": 2, "spins": "parallel", "J_meV": -1.22}, {"pair": "Fe–Fe", "distance_Å": 7.19, "neighbours": 2, "spins": "parallel", "J_meV": -0.09}]}, "ground_state": {"method": "r²SCAN+U", "program": "dft", "energy_above_hull_meV_per_atom": 0, "magnetic_order": "ferrimagnetic", "kind_of_order_is_decided_in_this_method": false}, "notes_on_the_results": {"notes": ["They are fitted to E = −Σ J e·e over pairs of unit vectors, so a positive J favours parallel spins. There are 16 couplings, out to 7.2 Å, which take in those of longer bonds. Of the couplings, 7 are too small to tell from none, and taken as none. The fit has no separate term for one bond within that reach. The fit misses the energies by 0.08 meV per spin, where those energies span 9.5 meV per spin.", "All of one atom's couplings add up to: Cu +14.0, Fe +2.93 meV. In such a sum each counts as positive where it favours this order. In the model, parallel spins lie 9.4 meV per spin above this order, with the structure held.", "Cooled in UppASD, the model ends in a spiral or canted state, 0.81 meV per spin below this order. That gain is 19.6% of the cooled state's energy. In that state the Fe–Fe pairs at 5.18 Å that are parallel in this order have a mean cosine of −0.94, and the Cu–Fe pairs at 6.16 Å that are opposed in this order have a mean cosine of −0.64.", "In a classical Monte Carlo (UppASD) the cooled state orders at 11 K, against 32 K in mean field. Since that state isn't the collinear order that was calculated, neither of its temperatures is given as a value. In a ferrimagnet the Curie–Weiss temperature describes only the susceptibility far above the transition, and says little about the transition itself.", "With the same couplings, quantum spins that all had one S would have mean-field and Curie–Weiss temperatures (S + 1)/S times as large as these classical ones. But the model's moments differ in size, and if the real spins do too, no such factor holds.", "The remaining notes are on the crystal's structure and ground state.", "The magnetic order is undecided, since the lowest states are too close to rank with confidence.", "The crystal has moments on Cu, which has no U, and in our tests on such compounds the gap in r²SCAN+U was typically a third of HSE06's."]}, "run_times": {"this_property": ["r²SCAN+U single point, 23 runs (spin-polarised): from 16 s (42 atoms, 18 k-points) to 1.8 min (84 atoms, 16 k-points) on 16 vCPUs (AMD EPYC), summing to 15 min.", "UppASD, classical Heisenberg Monte Carlo temperature scan with the model's ground state (6 spins and 32 couplings per cell, supercells of some thousands of spins): 52 s on 16 vCPUs (AMD EPYC).", "Together these used 4.1 vCPU-hours."]}}